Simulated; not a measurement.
{"step": "CH2C* → CH2* + C*", "face": "tetragonal WSi₂(112)", "about": "Part of a network of reactions for the thermal atomic layer deposition of WSi2 on itself. The slab was cut from the crystal at rev-vdW-DF2's lattice (a = 3.226, c = 7.858 Å), and is 8.4 Å thick, with its lowest 57% of atoms held and Si outermost. In rev-vdW-DF2 it had the lowest surface energy of 19 endings of 9 low-index faces that aren't polar, each in its smallest cell, at chemical potentials midway between those of the film's equilibria with its two neighbouring solids. In rev-vdW-DF2's tests of this slab with Cl, CO and an adatom, a finer k-mesh than the energies' moved an energy of adsorption by up to 0.005 eV (0.3%), a wider cell (where the site was the same) by 0.04 eV (2.4%), and more held layers by 0.09 eV (5.5%), where the percentages are of those energies' mean size. Its outer atoms shift off their symmetric places, in patterns that lie within 0.02 eV a cell of one another. The film is taken to be this form of the crystal, though it may grow in another, or be amorphous.", "method": "Plane-wave PAW DFT in our DFT code. rev-vdW-DF2 made the structures and vibrations, from starts that learned potentials proposed, and r²SCAN+rVV10, optB88-vdW and RPBE are single points on those structures. optB88-vdW is close kin to rev-vdW-DF2, so their agreement shows little, and RPBE has no dispersion, so it binds large fragments too weakly. A star marks what is adsorbed. Each fragment is alone in its cell on a clean face, where a film that grows is crowded and rough. Energies are electronic, with no zero-point energy unless they say so. The slab is W24Si60, with its lowest 48 atoms held, in a cell of 1.24 nm² by 22.5 Å, with a dipole correction. Its k-mesh is 2×2 shifted for structures and 3×3 for energies, which are extrapolated from a Gaussian smearing of 0.2 eV. Each energy had a search for lower electronic states. rev-vdW-DF2's also tested for a magnet, and the other methods have spin only where it found one. Wavenumbers are with the slab held still, so by the reduced mass the stretch of a bond to one of its atoms is too low, by up to about half where that atom is much the lighter. Reactants and products are each at their lowest found, and apart, from runs that aren't among those timed here. Atoms count as bonded within 1.22 times the sum of their covalent radii plus 0.1 Å, and hollows of different stacking aren't told apart.", "search": "The learned potential PET-MAD began 18 scans and 40 guesses with the bonds half made, and refined the lowest, which it also tried at 24 other places. Another learned potential climbed from 32 copies of the lowest tops. DFT tried 1 of the lowest paths, and a lower one may exist. Moves between sites and conformers are taken to be faster than the step. One calculator jumped between all these structures, which is the likely cause of any warning on its trajectory's energy.", "known_errors": ["Against 15 barriers of small molecules on Ru, Rh, Ir and NiAl, derived from measurements (three are those of functionals that match molecular beams, one of them RPBE), the mean absolute error was 0.41 eV (46% of the mean size) in rev-vdW-DF2, 0.50 (55%) in r²SCAN+rVV10, 0.35 (39%) in optB88-vdW and 0.16 (18%) in RPBE. On average rev-vdW-DF2 put the 7 from the gas 0.56 eV (77%) too low, the 5 splittings on the surface 0.29 eV (31%) too low and the 3 recombinations 0.28 eV (22%) too high. In rev-vdW-DF2, 29 differences between them of over 0.2 eV (0.87 on average) were 58% off, and 86% had the right sign. So rev-vdW-DF2 missed our pass mark (0.2 eV and 25%, with differences under 50% off and 85% right in sign). RPBE met it. Trends between faces are barely tested. No measured case had a halogen, a precursor or a large ligand, or was on Mo or a silicide.", "A random 162 steps were searched again on PET-MAD alone, about three times as hard and from another seed. In rev-vdW-DF2 its top was over 0.1 eV lower (about 14% of a typical barrier) in 24, and that much higher in 11. Only 10 of the lower ones were converged saddles that lead to the products, and those were at most 0.5 eV lower.", "As a test of the program alone, VASP made r²SCAN+rVV10 single points on the same structures for 1099 steps of smaller fragments without spin. Its barriers differed from our DFT code's by a mean 0.004 eV (0.6% of their mean size), and by at most 0.03."], "outcome": "The top is a saddle that was converged on DFT's forces, with a negative curvature along its mode. DFT relaxations from its two sides gave the structures before and after it. Those could stop at 0.05 eV/Å, so either may be a shelf and no true minimum. The saddle's mode hardly changes the reacting C–C distance, so it's mainly another motion, such as a turn, a slide or an approach to the slab.", "top_above_the_reactants_eV": {"rev-vdW-DF2": 1.2, "r²SCAN+rVV10": 1.21, "optB88-vdW": 1.16, "RPBE": 1.19, "range": "0.05 eV, 4% of their mean size (0.05 eV without RPBE)"}, "reaction_energy_eV": {"rev-vdW-DF2": 0.62, "r²SCAN+rVV10": 0.59, "optB88-vdW": 0.56, "RPBE": 0.59, "range": "0.06 eV, 10% of their mean size (0.06 eV without RPBE)", "signs": "agree"}, "rates": {"about": "By transition-state theory, at kT/h over the highest in free energy of the top and the two sides, with no tunnelling, diffusion or count of equivalent paths. Where two fragments meet, a constant is per site, and is to be multiplied by both coverages. The adsorbate's atoms vibrate harmonically on a rigid slab, with imaginary modes and those under 50 cm⁻¹ raised to that, which understates the entropy of what is loosely bound.", "°C": [200, 300, 400], "forward": {"rev-vdW-DF2_zero_point_change_to_the_top_eV": -0.08, "rev-vdW-DF2_prefactor_over_the_top_at_300_°C_per_s": "7.1e+12", "log10_rate_constant_per_s": {"rev-vdW-DF2": [0.8, 2.9, 4.5], "r²SCAN+rVV10": [0.7, 2.8, 4.4], "optB88-vdW": [1.2, 3.3, 4.8], "RPBE": [0.9, 3.0, 4.5], "range": [0.5, 0.5, 0.4], "range_without_RPBE": [0.5, 0.5, 0.4]}}, "backward": {"rev-vdW-DF2_zero_point_change_to_the_top_eV": -0.02, "rev-vdW-DF2_prefactor_over_the_top_at_300_°C_per_s": "7.5e+12", "log10_rate_constant_per_s": {"rev-vdW-DF2": [6.9, 8.0, 8.7], "r²SCAN+rVV10": [6.5, 7.6, 8.4], "optB88-vdW": [6.7, 7.8, 8.6], "RPBE": [6.7, 7.8, 8.6], "range": [0.4, 0.4, 0.3], "range_without_RPBE": [0.4, 0.4, 0.3]}}}, "in_rev-vdW-DF2": {"apart": {"CH2C*": "C to 2 Si and 1 W; C to 1 W", "CH2*": "C to 2 Si", "C*": "C to 2 Si and 1 W"}, "along_the_path": {"before": {"eV_against_the_top_on_the_structures_mesh": -1.21, "parting_C1–C2_Å": 1.42, "bonded": "C to 2 Si and 1 W; C to 1 W"}, "top": {"eV_against_the_top_on_the_structures_mesh": 0.0, "parting_C1–C2_Å": 2.54, "bonded": "C to 2 Si and 1 W; C to 1 Si and 1 W"}, "after": {"eV_against_the_top_on_the_structures_mesh": -0.03, "parting_C1–C2_Å": 2.64, "bonded": "C to 2 Si and 1 W; C to 1 Si and 1 W"}}, "at_the_top": {"bonds_to_the_slab_Å": {"C1–Si(s)": [1.77, 1.79], "C1–W(s)": [2.2], "C2–Si(s)": [1.79], "C2–W(s)": [2.47]}, "own_bonds_Å": {"C2–H3": 1.09, "C2–H4": 1.09}, "bader_charge_e": -2.87, "bader_charges_e": {"C1": -1.95, "C2": -1.03, "H3": 0.05, "H4": 0.07}, "work_function_eV": {"clean": 4.63, "with_it": 4.57}, "d_band_centre_of_the_bonded_atoms_when_clean_eV": -0.31, "largest_move_of_a_slab_atom_Å": 0.49, "wavenumbers_cm-1": "132 268 341 470 650 661 742 808 858 1320 3008 3093", "structure_Å": "C1 0.00 0.00 0.45; C2 -2.33 -0.77 1.12; H3 -2.89 0.06 1.57; H4 -1.53 -1.16 1.76; W(s) -1.52 -0.14 -1.13; Si(s) 1.04 -1.12 -0.44; Si(s) 0.03 1.77 0.17; Si(s) -3.17 -1.91 0.03"}}, "doubts": ["Some of these results are doubtful; see the notes after them."], "notes_on_the_results": {"doubts": ["CH2C* moves distant atoms of the slab by up to 0.43 Å, so its energy may include a change of the face itself.", "CH2* moves distant atoms of the slab by up to 0.41 Å, so its energy may include a change of the face itself.", "C* moves distant atoms of the slab by up to 0.41 Å, so its energy may include a change of the face itself.", "On a rigid slab the saddle has no imaginary mode, so its lowest one is left out of the rates."]}, "run_times": ["a search for a fragment's poses with the learned potential PET-MAD (88 atoms): 200 s on 16 vCPUs (AMD EPYC).", "a search for a step's saddles with the learned potential PET-MAD (88 atoms): 1,256 s on 16 vCPUs (AMD EPYC).", "rev-vdW-DF2 search for a saddle and its ends in our DFT code, with the learned potential PET-MAD choosing the steps (88 atoms): 622 s on 16 vCPUs (Intel Xeon).", "rev-vdW-DF2 relaxation of a slab in our DFT code (84 atoms): 26 s on 16 vCPUs (AMD EPYC).", "rev-vdW-DF2 single point on a slab in our DFT code, with a search for lower electronic states, 3 runs (84 to 88 atoms): 18 to 300 s each on 16 vCPUs (AMD EPYC).", "r²SCAN+rVV10 single point on a slab in our DFT code, with a search for lower electronic states, 2 runs (84 to 88 atoms): 68 to 212 s each on 16 vCPUs (AMD EPYC, Intel Xeon).", "optB88-vdW single point on a slab in our DFT code, with a search for lower electronic states, 2 runs (84 to 88 atoms): 23 to 35 s each on 16 vCPUs (AMD EPYC).", "RPBE single point on a slab in our DFT code, with a search for lower electronic states, 2 runs (84 to 88 atoms): 18 to 46 s each on 16 vCPUs (AMD EPYC, Intel Xeon).", "searches for saddles and their ends with a learned potential, and not DFT (88 atoms): 15 s on one shared H100.", "rev-vdW-DF2 force constants of an adsorbate by finite differences in our DFT code (88 atoms): 713 s on 16 vCPUs (Intel Xeon)."]}